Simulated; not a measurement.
{"formula": "Ca11GaP9", "space_group": "Iba2", "property": "refractive index and optical absorption", "method": {"name": "r²SCAN by independent particles, moved to HSE06's gap, without excitons, local fields, phonons or spin–orbit coupling", "program": "dft", "known_error": "In our tests on 54 crystals with direct gaps over 1.2 eV, it missed the refractive index measured below the gap by 3% on average, while Abbe numbers were about a quarter too high, and absorption near the edge was often only half the measured."}, "notes": ["The onsets share the error of HSE06's gap. In our tests on 150 semiconductors to which it gave 1 to 4 eV, HSE06 missed the measured gap by 0.3 eV on average, and was up to about 1 eV too narrow in ionic ones.", "The remaining notes are on the crystal's structure and ground state.", "The gap in r²SCAN is typically 20 to 30% too narrow, by our tests."], "structure": {"cell": {"a": 10.844, "b": 11.601, "c": 15.226}, "sites": [["Ca", "4a", 0, 0, 0], ["Ca", "8c", 0.0788, 0.2774, 0.0267], ["Ca", "8c", 0.0936, 0.2746, 0.3404], ["Ca", "8c", 0.1535, 0.1765, 0.6817], ["Ca", "8c", 0.1819, 0.4469, 0.5559], ["Ca", "8c", 0.185, 0.4461, 0.8138], ["Ga", "4a", 0, 0, 0.2846], ["P", "4b", 0, 0.5, 0.4331], ["P", "8c", 0.0301, 0.4073, 0.1862], ["P", "8c", 0.1288, 0.1131, 0.183], ["P", "8c", 0.1374, 0.1325, 0.8666], ["P", "8c", 0.1721, 0.1796, 0.5024]], "relaxed_in": "r²SCAN", "starting_structure": "a guess, made by putting other elements into another crystal's structure, and relaxing or resizing it with learned potentials"}, "values": {"refractive_index_at_long_wavelengths": 2.91, "electronic_permittivity": 8.49, "refractive_index_at_589_nm": 3.42, "refractive_index_at_589_nm_by_polarisation": {"along a": 3.37, "along b": 3.43, "along c": 3.44}, "birefringence_at_long_wavelengths": 0.06, "birefringence_at_589_nm": 0.071, "abbe_number": null, "onset_of_direct_absorption_at_1_per_μm_eV": 2.36, "onset_above_band_gap_eV": 0.2, "onset_of_direct_absorption_at_10_per_μm_eV": 2.54, "direct_absorption_at_589_nm_per_μm": 0, "efficiency_of_an_ideal_solar_cell_0.5_μm_thick_by_direct_absorption_percent": 13.8}, "ground_state": {"method": "r²SCAN", "program": "dft", "energy_above_hull_meV_per_atom": 0, "magnetic_order": "none"}, "notes_on_the_results": {"notes": ["Every transition is moved up by 0.40 eV, which makes the least direct gap 2.33 eV, as in HSE06. The band gap in HSE06 is 2.16 eV, and without phonons nothing is absorbed between the two.", "The transition across r²SCAN's least direct gap, at Γ, is weak: its Kane energy 2|p|²/m is 0.02 eV, as a mean over polarisations (0.06 along a, 0.00 along b and 0.00 along c). The first transition at that point whose mean Kane energy is 1 eV or more lies 0.13 eV higher.", "Some polarisation reaches 1 per μm at 2.33 eV, and at 2.45 eV all of them do, a spread of 0.11 eV. By axis, it is first reached at 2.38 eV along a, 2.45 eV along b and 2.33 eV along c.", "Up to 9 eV, the mean ε₂, smoothed by 0.1 eV, has a peak of 14 at 3.9 eV.", "The mean index rises by 0.7706 from 656 to 486 nm, for an Abbe number of 3.1, which doesn't count, since the crystal absorbs at or near those wavelengths.", "Sunlight (AM1.5G) offers 11.3 mA/cm² above the band gap of 2.16 eV, of which a film 500 nm thick on a mirror, with no reflection at its front, absorbs 8.1 by direct transitions. With only the radiative loss of a perfect absorber with that gap, a film's efficiency would be 13.8%."]}, "run_times": {"this_property": ["HSE06 single point with band energies (42 atoms, 2×2×2 k-mesh, bands at 1 k-point): 29 s on 32 vCPUs (Intel Xeon).", "r²SCAN single point with independent-particle optics (42 atoms, 3×3×3 k-mesh, 455 bands, k·p interpolation between the k-points): 3.6 min on 16 vCPUs (Intel Xeon).", "r²SCAN single point with independent-particle optics (42 atoms, 3×3×3 k-mesh, 1 k-point for the optics, 180 empty bands): 62 s on 16 vCPUs (Intel Xeon).", "Together these used 90 vCPU-minutes."]}}